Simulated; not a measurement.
{"formula": "Cu2CdIn2Se5", "space_group": "Cm", "property": "surface energy and work function", "of": {"face": "(0 0 1)", "terminations": ["half a plane of Se, with Cu at 0.34 Å beneath it as cut", "half a plane of Se, with CuSe at 0.81 Å beneath it as cut"]}, "method": {"name": "r²SCAN+rVV10 on a slab", "program": "dft", "known_error": "In our r²SCAN tests, work functions were 0.2 eV too low on average and up to 0.7 (37 faces of 16 crystals), and five elements' mean surface energies within 21% of measurement; compounds' are untested."}, "notes": ["The surface stress is rough: in our test on one face of a metal, it went from 0.8 to 1.9 N/m with the mesh and the thickness.", "The cut leaves half of one plane on each side, and a face that ends in a whole plane can have very different values.", "The cut breaks 7.9 Cu–Se (2.41 to 2.43 Å), 2.2 Cd–Se (2.64 Å) and 1.1 In–Se (2.58 Å) bonds per nm², for the two new faces together.", "The slab's two sides differ, so its energy and stress are their means, and any pair of numbers is in the order of the terminations.", "The slab is bare and stoichiometric. A learned potential (PET-OMat) chose its cut and starting positions, from which r²SCAN+rVV10 relaxed it, with its middle held. A reconstruction may have been missed, and no other thickness was tried.", "The remaining notes are on the crystal's structure and ground state.", "r²SCAN+rVV10 puts Cu's and Ag's filled d levels too high, so such a compound's gap is typically 0.6 to 1.1 eV too narrow, and can close."], "caution": "Some of these results are doubtful; see the notes after them.", "structure": {"cell": {"a": 21.541, "b": 4.139, "c": 5.826, "beta": 105.61}, "sites": [["Cu", "2a", 0, 0, 0], ["Cu", "2a", 0.1914, 0, 0.1984], ["Cd", "2a", 0.4007, 0, 0.417], ["In", "2a", 0.5951, 0, 0.6087], ["In", "2a", 0.7939, 0, 0.8169], ["Se", "2a", 0.0953, 0, 0.3332], ["Se", "2a", 0.288, 0, 0.5324], ["Se", "2a", 0.4988, 0, 0.7927], ["Se", "2a", 0.6948, 0, 0.9895], ["Se", "2a", 0.9031, 0, 0.1385]], "relaxed_in": "r²SCAN+rVV10", "starting_structure": "a calculated one, made by putting other elements into a structure from the Materials Project or the Crystallography Open Database and relaxing it with the learned potential PET-OMat", "slab": {"atoms": 60, "thickness_A": 16.8, "surface_cell": {"a": 8.28, "b": 10.97, "gamma": 79.1}}}, "values": {"mean_surface_energy_J_per_m2": 0.72, "work_function_eV": [4.32, 5.68], "mean_tensile_surface_stress_averaged_over_directions_N_per_m": 0.0, "outer_atoms_move_out_from_slab_middle_A": [{"Se": 0.48}, {"Se": 0.31}]}, "ground_state": {"method": "r²SCAN+rVV10", "program": "dft", "energy_above_hull_meV_per_atom": 11, "magnetic_order": "none"}, "notes_on_the_results": {"notes": ["Relaxing moves Cu atoms by up to 1.2 Å, so the values are of a face that has rearranged, and may no longer end as it was cut.", "Another cut of this face gives 0.64 J/m², as the mean of its two sides."]}, "run_times": {"this_property": ["The learned potential PET-OMat, first guess at the structure, which DFT may not use (10 atoms): 9 s on 4 vCPUs (AMD EPYC).", "The learned potential PET-OMat, screening and relaxations of candidate slabs, 3 runs (at most 112 atoms): from 55 s (1 face) to 3.3 min (14 faces) on 16 vCPUs, summing to 5.4 min.", "r²SCAN+rVV10 relaxation in a fixed cell, 5 runs (cell with vacuum): from 53 s (20 atoms, 63 k-points, 4 steps) to 7.6 min (60 atoms, 20 k-points, 8 steps) on 16 vCPUs (AMD EPYC), summing to 19 min.", "r²SCAN+rVV10 single point, 8 runs: from 75 s (20 atoms, 140 k-points, cell with vacuum) to 4.0 min (60 atoms, 35 k-points, cell with vacuum) on 16 vCPUs (AMD EPYC), summing to 19 min.", "r²SCAN+rVV10 single point with band energies (50 atoms, 30 k-points, bands at 14 k-points, cell with vacuum): 3.5 min on 16 vCPUs (AMD EPYC).", "Together these used 13 vCPU-hours.", "These runs were for 5 cuts of its faces together."]}}